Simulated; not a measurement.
{"fragment": "CH3", "formula": "CH3", "face": "CsCl-type RuSi(110)", "about": "Part of a network of reactions for the thermal atomic layer deposition of RuSi on itself. The slab was cut from the crystal at rev-vdW-DF2's lattice (a = 2.931 Å), and is 6.3 Å thick, with its lowest 50% of atoms held and Ru and Si outermost. In rev-vdW-DF2 it had the lowest surface energy of 8 endings of 5 low-index faces that aren't polar, each in its smallest cell, at chemical potentials midway between those of the film's equilibria with its two neighbouring solids. In rev-vdW-DF2's tests of this slab with Cl, CO and an adatom, a finer k-mesh than the energies' moved an energy of adsorption by up to 0.03 eV (1.5%), a wider cell (where the site was the same) by 0.02 eV (1.1%), and more held layers by 0.04 eV (2.2%), where the percentages are of those energies' mean size. The film is taken to be this form of the crystal, though it may grow in another, or be amorphous.", "method": "Plane-wave PAW DFT. rev-vdW-DF2 made the structures and vibrations, from starts that learned potentials proposed, and r²SCAN+rVV10, optB88-vdW and RPBE are single points on those structures. optB88-vdW is close kin to rev-vdW-DF2, so their agreement shows little, and RPBE has no dispersion, so it binds large fragments too weakly. A star marks what is adsorbed. Each fragment is alone in its cell on a clean face, where a film that grows is crowded and rough. Energies are electronic, with no zero-point energy unless they say so. The slab is Ru32Si32, with its lowest 32 atoms held, in a cell of 0.97 nm² by 22.5 Å, with a dipole correction. Its k-mesh is 2×2 shifted for structures and 3×3 for energies, which are extrapolated from a Gaussian smearing of 0.2 eV. Each energy had a search for lower electronic states. rev-vdW-DF2's also tested for a magnet, and the other methods have spin only where it found one. Free molecules and solids were relaxed in rev-vdW-DF2 too, in cells and meshes of their own, and each method has one cutoff for them and the slab. Atoms count as bonded within 1.22 times the sum of their covalent radii plus 0.1 Å, and hollows of different stacking aren't told apart. Wavenumbers are with the slab held still, so by the reduced mass the stretch of a bond to one of its atoms is too low, by up to about half where that atom is much the lighter.", "search": "The learned potential PET-MAD relaxed 32 starts, which were made by docking it at random sites. It then tried 16 changes to the lowest. Another learned potential relaxed 96 more starts. DFT relaxed 5 of the proposed structures.", "known_errors": ["Against 9 binding energies of H, O and small molecules on Ru, Rh and Ir, derived from measurements, the mean absolute error was 0.33 eV (29% of the mean size) in rev-vdW-DF2, 0.49 (43%) in r²SCAN+rVV10, 0.33 (29%) in optB88-vdW and 0.29 (25%) in RPBE. In rev-vdW-DF2, all of them were too strong. RPBE's error is mostly that of NH₃ and two alkanes, which it binds too weakly or not at all. In rev-vdW-DF2, 7 differences between them of over 0.2 eV (0.61 on average) were 25% off, and 100% had the right sign. So rev-vdW-DF2 missed our pass mark (0.2 eV and 25%, with differences under 50% off and 85% right in sign). Trends between faces are barely tested. No measured case had a halogen, a precursor or a large ligand, or was on Mo or a compound.", "A random 75 early fragments were searched again, about three times as hard and from another seed. In rev-vdW-DF2 that found a state over 0.1 eV lower (3% of a mean formation energy) in 6 of them, by at most 0.8 eV. The larger ones among them had had about 50 to 65 starts on PET-MAD, where later ones have 112."], "adsorption_energy_eV": {"reaction": "CH3(g) → CH3*", "unpaired_electrons_in_the_gas": 1, "rev-vdW-DF2": -1.84, "r²SCAN+rVV10": -1.68, "optB88-vdW": -1.8, "RPBE": -1.34, "range": "0.50 eV, 30% of their mean size (0.16 eV without RPBE)", "signs": "agree"}, "formation_energy_eV": {"reaction": "CH4(g) → CH3* + 0.5 H2(g)", "rev-vdW-DF2": 0.62, "r²SCAN+rVV10": 0.66, "optB88-vdW": 0.61, "RPBE": 1.03, "range": "0.42 eV, 58% of their mean size (0.05 eV without RPBE)", "signs": "agree"}, "desorption": {"about": "Whole, by detailed balance with an ideal gas, assuming that every collision sticks with no barrier, on 15 sites a nm². It may react sooner. The adsorbate's atoms vibrate harmonically on a rigid slab, with imaginary modes and those under 50 cm⁻¹ raised to that, which understates the entropy of what is loosely bound.", "°C": [200, 300, 400], "rev-vdW-DF2_zero_point_change_on_adsorbing_eV": 0.15, "free_energy_of_adsorption_at_10_Pa_eV": {"rev-vdW-DF2": [-0.65, -0.43, -0.21], "r²SCAN+rVV10": [-0.5, -0.27, -0.05], "optB88-vdW": [-0.61, -0.39, -0.17], "RPBE": [-0.15, 0.07, 0.29]}, "log10_rate_constant_per_s": {"rev-vdW-DF2": [-2.7, 0.5, 2.7], "r²SCAN+rVV10": [-1.0, 1.9, 3.9], "optB88-vdW": [-2.2, 0.9, 3.0], "RPBE": [2.7, 4.9, 6.4], "range": [5.4, 4.4, 3.7], "range_without_RPBE": [1.7, 1.4, 1.2]}}, "in_rev-vdW-DF2": {"bonded": "C to 1 Ru", "bonds_to_the_slab_Å": {"C1–Ru(s)": [2.2]}, "own_bonds_Å": {"C1–H2": 1.1, "C1–H3": 1.1, "C1–H4": 1.1}, "bader_charge_e": -0.21, "bader_charges_e": {"C1": -0.2, "H2": -0.0, "H3": -0.0, "H4": -0.01}, "work_function_eV": {"clean": 5.14, "with_it": 5.09}, "d_band_centre_of_the_bonded_atoms_when_clean_eV": -1.33, "largest_move_of_a_slab_atom_Å": 0.1, "wavenumbers_cm-1": "52 99 131 411 703 714 1140 1399 1405 2953 3040 3047", "poses_and_their_eV_above_it_on_the_structures_mesh": [["C to 1 Ru", 0.0], ["C to 1 Si", 0.08], ["C to 1 Si", 0.2]], "structure_Å": "C1 0.00 0.00 2.15; H2 0.09 1.02 2.53; H3 -0.93 -0.45 2.53; H4 0.86 -0.59 2.50; Ru(s) -0.07 0.06 -0.04"}, "run_times": ["a search for a fragment's poses with the learned potential PET-MAD (68 atoms): 98 s on 16 vCPUs (AMD EPYC).", "relaxations with a learned potential, and not DFT (68 atoms): 3 s on one shared H100.", "rev-vdW-DF2 relaxation of a slab, 6 runs (64 to 68 atoms): 22 to 116 s each on 16 vCPUs (AMD EPYC, Intel Xeon).", "rev-vdW-DF2 single point on a slab, with a search for lower electronic states, 4 runs (64 to 68 atoms): 13 to 255 s each on 16 vCPUs (AMD EPYC).", "r²SCAN+rVV10 single point on a slab, with a search for lower electronic states, 2 runs (64 to 68 atoms): 57 to 96 s each on 16 vCPUs (AMD EPYC).", "optB88-vdW single point on a slab, with a search for lower electronic states, 2 runs (64 to 68 atoms): 25 to 50 s each on 16 vCPUs (AMD EPYC).", "RPBE single point on a slab, with a search for lower electronic states, 2 runs (64 to 68 atoms): 15 to 33 s each on 16 vCPUs (AMD EPYC).", "rev-vdW-DF2 force constants of an adsorbate by finite differences in the DFT code (68 atoms): 302 s on 16 vCPUs (AMD EPYC)."]}